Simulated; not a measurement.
{"formula": "Sr4Mn3O8Cl2", "space_group": "I4/mmm", "property": "band gap", "method": {"name": "HSE06, without phonons or spin–orbit coupling", "program": "dft", "known_error": "In our tests on 44 magnetic insulators of 3d metals, HSE06 missed the measured gap, mostly an edge of absorption, by 0.7 eV on average, and was usually too wide."}, "notes": ["Whether the gap is direct is judged in the zone of the magnetic cell, which is twice as large as the crystal's primitive cell and folds its bands.", "The remaining notes are on the crystal's structure and ground state.", "r²SCAN+U can choose the wrong magnetic order, or give one to a crystal that really has none."], "values": {"band_gap_eV": 1.52, "gap_type": "indirect", "least_direct_gap_eV": 1.74, "sizes_of_the_largest_moments_within_atomic_spheres_μB": {"Mn": 3.22}}, "structure": {"cell": {"a": 3.834, "c": 32.797}, "sites": [["Sr", "4e", 0, 0, 0.323], ["Sr", "4e", 0, 0, 0.4427], ["Mn", "2a", 0, 0, 0], ["Mn", "4e", 0, 0, 0.1189], ["O", "4c", 0, 0.5, 0], ["O", "4e", 0, 0, 0.0585], ["O", "8g", 0, 0.5, 0.127], ["Cl", "4e", 0, 0, 0.2146]], "relaxed_in": "r²SCAN+U (U = 1.7 eV on Mn)", "starting_structure": "a calculated one from the Materials Project"}, "ground_state": {"method": "r²SCAN+U", "program": "dft", "energy_above_hull_meV_per_atom": 0, "band_gap_eV": 0.62, "magnetic_order": "antiferromagnetic"}, "run_times": {"this_property": ["HSE06 single point with band energies (34 atoms, 20 k-points, bands at 5 k-points, spin-polarised): 2.3 min on 16 vCPUs (AMD EPYC)."]}}